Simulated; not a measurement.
{"formula": "WMo3", "space_group": "C2/m", "property": "relaxed structure and formation energy", "method": {"name": "r²SCAN", "program": "dft", "known_error": "On alloys and other crystals with few anions or none in our tests, it missed measured formation enthalpies by 0.05 eV per atom and volumes by 1.5% on average. Its competing phases and elements may have used any of our builds. Put on one zero, their energies agreed within 0.13 meV per atom in nine of ten, but about one magnetic run in fifty ended in another state."}, "notes": ["A learned potential took the relaxation's first steps, and DFT finished it. No distortion of lower symmetry was looked for, except any that an order of spins or orbitals brings, so the crystal may be unstable against one.", "The values with spin–orbit coupling rest on a further run, with no atom moved. All the others leave it out.", "The hull is built from a list of measured and predicted phases of these elements, in the same method. Most of those were relaxed by a learned potential and then loosely by DFT, which in a few left the potential's cell as it was.", "In our tests the cohesive energies of 22 transition metals missed by 0.4 eV per atom on average, and a compound carries its elements' errors in proportion.", "The states at the Fermi level are averaged over about 0.1 eV.", "A label such as W1 counts that element's sites, in the structure's order.", "The formation energy is relative to bcc W and bcc Mo."], "caution": "Some of these results are doubtful; see the notes after them.", "structure": {"cell": {"a": 18.405, "b": 3.154, "c": 8.926, "beta": 104.04}, "sites": [["W", "4i", 0.0624, 0, 0.1563], ["W", "4i", 0.3126, 0, 0.2813], ["Mo", "4i", 0.0624, 0, 0.656], ["Mo", "4i", 0.1875, 0, 0.4687], ["Mo", "4i", 0.1876, 0, 0.9688], ["Mo", "4i", 0.3124, 0, 0.7812], ["Mo", "4i", 0.4374, 0, 0.0937], ["Mo", "4i", 0.4375, 0, 0.5937]], "relaxed_in": "r²SCAN", "before_relaxation": {"source": "a guess, made by putting other elements into another crystal's structure, and relaxing or resizing it with learned potentials", "space_group": "C2/m", "cell": {"a": 18.473, "b": 3.164, "c": 8.961, "beta": 104.08}, "sites": [["W", "4i", 0.0623, 0, 0.1558], ["W", "4i", 0.3125, 0, 0.2813], ["Mo", "4i", 0.0625, 0, 0.6566], ["Mo", "4i", 0.1873, 0, 0.4678], ["Mo", "4i", 0.1873, 0, 0.9693], ["Mo", "4i", 0.3124, 0, 0.7812], ["Mo", "4i", 0.4376, 0, 0.0941], ["Mo", "4i", 0.4375, 0, 0.5936]]}}, "values": {"formation_energy_eV_per_atom": -0.001, "energy_above_hull_meV_per_atom": 2, "cohesive_energy_eV_per_atom": 6.22, "band_gap_eV": 0.0, "states_at_fermi_level_per_eV_per_atom": 0.49, "unenhanced_sommerfeld_coefficient_mJ_per_K2_per_mol_of_atoms": 1.17, "density_g_per_cm3": 12.47, "volume_Å3_per_atom": 15.71, "magnetic_order": "none", "formation_energy_with_spin_orbit_eV_per_atom": 0.004, "band_gap_with_spin_orbit_eV": 0.0, "states_at_fermi_level_with_spin_orbit_per_eV_per_atom": 0.48, "dimensions_of_bonding": 3, "is_polar": false, "nearest_neighbours_Å": {"Mo–Mo": 2.73, "W–Mo": 2.73}, "neighbours": {"W1": "11 Mo (8 at 2.73, 1 at 3.15 and 2 at 3.16 Å) and 3 W (2 at 3.15 and 1 at 3.16 Å)", "W2": "12 Mo (8 at 2.73, 2 at 3.15 and 2 at 3.16 Å) and 2 W at 3.15 Å", "Mo1 and Mo6": "11 Mo (6 at 2.73 and 5 at 3.15 to 3.16 Å) and 3 W (2 at 2.73 and 1 at 3.15 Å)", "Mo2 and Mo3": "10 Mo (6 at 2.73 and 4 at 3.15 to 3.16 Å) and 4 W (2 at 2.73 and 2 at 3.16 Å)", "Mo4": "10 Mo (4 at 2.73, 3 at 3.15 and 3 at 3.16 Å) and 4 W at 2.73 Å", "Mo5": "9 Mo (4 at 2.73, 2 at 3.15 and 3 at 3.16 Å) and 5 W (4 at 2.73 and 1 at 3.15 Å)"}, "lowest_mixture_of_other_formulas": [{"formula": "WMo", "space_group": "Pm-3m", "share_of_atoms": 0.5, "formation_energy_eV_per_atom": -0.008, "structure_is_from": "OQMD"}, {"formula": "Mo", "share_of_atoms": 0.5}], "energy_above_that_mixture_meV_per_atom": 2}, "notes_on_the_results": {"notes": ["Another structure of this formula, one from OQMD in space group Fm-3m, lies 1 meV per atom below the crystal, which counts as a tie, and has nearly the same volume.", "The relaxed crystal is itself among the listed phases, one built by analogy with a form of MoAl₃.", "No lower state came from starting with parallel spins."]}, "run_times": {"relaxation_and_ground_state": ["The learned potential PET-MAD, first guess at the structure, which DFT may not use (16 atoms): 25 s on 4 vCPUs (AMD EPYC).", "r²SCAN single point (16 atoms, 40 k-points, spin-polarised): 16 s on 4 vCPUs (AMD EPYC).", "r²SCAN single point, 4 runs (16 atoms): from 8 s (144 k-points, light settings) to 20 s (144 k-points, spin-polarised, light settings) on 16 vCPUs, summing to 55 s.", "r²SCAN relaxation, 2 runs (16 atoms, 5 steps): 12 s (160 k-points) and 44 s (400 k-points) on 16 vCPUs.", "r²SCAN single point with band energies (16 atoms, 225 k-points, bands at 270 k-points): 17 s on 16 vCPUs (AMD EPYC).", "r²SCAN single point with density of states (16 atoms, 96 k-points, 768-point k-mesh for the density of states): 23 s on 16 vCPUs (AMD EPYC).", "r²SCAN+SOC single point with density of states (16 atoms, 96 k-points, 768-point k-mesh for the density of states): 56 s on 16 vCPUs (AMD EPYC).", "Together these used 58 vCPU-minutes."]}}